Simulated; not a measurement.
{"formula": "CuTaN2", "space_group": "R-3m", "property": "surface energy and band edges", "of": {"face": "(0 1 -1 8)", "termination": "N, with CuTa at 0.26 Å beneath it as cut"}, "method": {"name": "r²SCAN on a slab, with HSE06 for the band edges that are marked so", "program": "dft", "known_error": "In our tests on ten faces, ionisation energies were on average 0.4 eV off in HSE06 and 0.8 in r²SCAN, and up to 1.1 and 1.7 too low (MgO), and seven faces' affinities 0.3 and 0.4 eV off on average, and up to 0.9 and 1.2; the surface energy is untested."}, "notes": ["The slab is bare and stoichiometric. A learned potential (PET-OMat) chose its cut and starting positions, from which r²SCAN relaxed it, with its middle held. A reconstruction may have been missed.", "The values leave out spin–orbit coupling."], "caution": "Some of these results are doubtful; see the notes after them.", "values": {"surface_energy_J_per_m2": 1.38, "ionisation_energy_eV": 5.07, "electron_affinity_eV": 4.32, "ionisation_energy_hse06_eV": 5.62, "electron_affinity_hse06_eV": 4.09, "gap_at_face_eV": 0.75, "tensile_surface_stress_averaged_over_directions_N_per_m": 1.2, "outer_atoms_move_out_from_slab_middle_A": {"N": -0.05}}, "structure": {"cell": {"a": 3.139, "c": 17.389}, "sites": [["Cu", "3a", 0, 0, 0], ["Ta", "3b", 0, 0, 0.5], ["N", "6c", 0, 0, 0.1061]], "relaxed_in": "r²SCAN", "starting_structure": "a calculated one from the Materials Project", "slab": {"atoms": 40, "thickness_A": 17.0, "surface_cell": {"a": 3.14, "b": 9.28, "gamma": 90.0}}}, "ground_state": {"method": "r²SCAN", "program": "dft", "energy_above_hull_meV_per_atom": 149, "magnetic_order": "none"}, "notes_on_the_results": {"notes": ["Relaxing moves Cu atoms by up to 1.0 Å, so the values are of a face that has rearranged, and may no longer end as it was cut.", "Relaxed in a learned potential, the crystal itself gains a little by distorting, which may have lowered this surface energy by up to 0.09 J/m².", "The surface stress isn't converged with thickness: a thinner slab gives 1.5 N/m.", "The cut breaks 6.9 Cu–N (1.85 Å) and 6.9 Ta–N (2.10 Å) bonds per nm², besides 6.9 Ta–Ta (3.14 Å) contacts, for the two new faces together.", "The remaining notes are on the crystal's structure and ground state.", "At its size, the gap in r²SCAN is typically 20 to 40% too narrow, by our tests, and can be under half the real one."]}, "run_times": {"this_property": ["The learned potential PET-OMat, first guess at the structure, which DFT may not use (4 atoms): 10 s on 4 vCPUs (Intel Xeon).", "The learned potential PET-OMat, screening and relaxations of candidate slabs, 3 runs (at most 128 atoms): from 62 s (1 face) to 3.0 min (12 faces) on 16 vCPUs, summing to 5.2 min.", "r²SCAN relaxation in a fixed cell, 6 runs (cell with vacuum): from 19 s (28 atoms, 24 k-points, 5 steps) to 3.0 min (80 atoms, 16 k-points, 7 steps) on 16 vCPUs, summing to 5.6 min.", "r²SCAN single point, 9 runs (cell with vacuum): from 12 s (32 atoms, 45 k-points) to 2.6 min (40 atoms, 144 k-points) on 16 vCPUs, summing to 6.6 min.", "r²SCAN single point, 7 runs: from 6 s (4 atoms, 585 k-points) to 42 s (4 atoms, 4,464 k-points) on 4 vCPUs, summing to 96 s.", "r²SCAN single point with band energies, 3 runs (cell with vacuum): from 16 s (32 atoms, 45 k-points, bands at 28 k-points) to 61 s (80 atoms, 18 k-points, bands at 23 k-points) on 16 vCPUs, summing to 2.0 min.", "r²SCAN single point with band energies, 2 runs (4 atoms, bands at 1 k-point): 3 s (432 k-points) and 4 s (400 k-points) on 4 vCPUs.", "HSE06 single point with band energies (4 atoms, 432 k-points, bands at 4 k-points): 12 s on 16 vCPUs (AMD EPYC).", "HSE06 single point, 3 runs (cell with vacuum): from 29 s (24 atoms, 18 k-points) to 2.8 min (56 atoms, 12 k-points) on 16 vCPUs (AMD EPYC), summing to 3.9 min.", "Together these used 6.4 vCPU-hours.", "These runs were for 4 cuts of its faces together."]}}